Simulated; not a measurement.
{"formula": "SrRh2PdGa4", "space_group": "R-3m", "property": "orbital make-up of the electronic states", "method": {"name": "r²SCAN, with Löwdin's projections of the states", "program": "our DFT code", "known_error": "In our tests on 61 crystals, our DFT code and VASP agreed within 0.05 eV on a centre and 1 point on a share nine times in ten, but another choice of orbitals often changes a share by 10 to 60% of itself, and typically moves a centre by 0.1 eV, or by 0.3 for an early metal's d and 0.7 for a metal's p."}, "notes": ["Our DFT code projects the states on free atoms' orbitals, made orthogonal by Löwdin's method, and our own script averages over energy, so counts and shares are approximate.", "A shell's centre is the mean energy of the middle 80% of its filled states, over all its element's atoms, and its marks are the means around their 10% and 90% points. Its count includes its share of the bonds, so a formally empty shell has one too.", "Energies are from the Fermi level, and states are counted down to −12 eV, or −17 for Ga 4s and Ga 4p. A shell may have gaps between its marks, so its centre is a mean and needn't be a level. Weight in a distant band can pull a mark far out, and the centre too.", "Densities of states are of both spins, and are converged to about 5%, except beside narrow peaks and in dips. Those at the Fermi level are averaged over about 0.1 eV, so beside a steep edge they take in its tail.", "The rest of the states lies in shells that aren't named, such as most elements' outer s, or in no orbital, as between the atoms. Most metals' empty p shells aren't projected on, so their neighbours' counts and shares take in part of that weight.", "The empty d shell of Sr is projected on for the shares, and not for the counts.", "The d shell of Sr is wide enough to take in part of the neighbours' states, so its weight at the Fermi level can be too high."], "structure": {"cell": {"a": 4.234, "c": 27.978}, "sites": [["Sr", "3a", 0, 0, 0], ["Rh", "6c", 0, 0, 0.2262], ["Pd", "3b", 0, 0, 0.5], ["Ga", "6c", 0, 0, 0.1314], ["Ga", "6c", 0, 0, 0.4072]], "relaxed_in": "r²SCAN", "starting_structure": "a calculated one from the Alexandria database"}, "values": {"filled_shells": {"Rh 4d": {"electrons_per_atom": 8.4, "centre_eV": -2.6, "lower_mark_eV": -4.9, "upper_mark_eV": -1.2}, "Pd 4d": {"electrons_per_atom": 9.2, "centre_eV": -3.99, "lower_mark_eV": -6.2, "upper_mark_eV": -2.0}, "Ga 4s": {"electrons_per_atom": 1.2, "centre_eV": -6.72, "lower_mark_eV": -9.3, "upper_mark_eV": -2.2}, "Ga 4p": {"electrons_per_atom": 2.2, "centre_eV": -3.35, "lower_mark_eV": -7.7, "upper_mark_eV": -0.6}}, "states_at_the_fermi_level_per_eV_per_atom": 0.42, "mean_states_per_eV_per_atom_in_ranges_from_the_fermi_level": {"−1.5 to 0 eV": 0.47, "−0.3 to 0 eV": 0.43, "0 to 0.3 eV": 0.43, "0 to 1.5 eV": 0.4}, "shares_at_the_fermi_level_percent": {"Ga 4p": 39, "Rh 4d": 32, "Sr 4d": 13, "Pd 4d": 6, "Ga 4s": 5, "the rest": 5}, "states_at_the_fermi_level_per_eV_per_atom_of_its_element": {"Sr 4d": 0.42, "Rh 4d": 0.54, "Pd 4d": 0.21, "Ga 4s": 0.039, "Ga 4p": 0.33}}, "ground_state": {"method": "r²SCAN", "program": "our DFT code", "energy_above_hull_meV_per_atom": 93, "magnetic_order": "none"}, "notes_on_the_results": {"notes": ["Within 1.5 eV of the Fermi level the density of states, per eV and atom and averaged over about 0.1 eV, is highest (0.79) at the lower end of that range. Within 1.5 eV of the Fermi level it is lowest (0.29) at +0.55 eV."]}, "run_times": {"this_property": ["Our DFT code, r²SCAN single point with density of states, 2 runs (8 atoms, 10×10×10 k-mesh, 18×18×18 k-mesh for the density of states): 36 to 51 s each on 16 vCPUs (Intel Xeon).", "Of these, the runs added for the analysis of the shells (methods run: r²SCAN) used 14 vCPU-minutes.", "Of these, the runs added for the analysis of the Fermi level (methods run: r²SCAN) used 9.6 vCPU-minutes.", "A calculation may also rest on runs that weren't added for it."]}}